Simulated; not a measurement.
{"formula": "Nb6Ni16Si7", "space_group": "Fm-3m", "property": "relaxed structure and formation energy", "method": {"name": "r²SCAN", "program": "dft", "known_error": "On alloys and other crystals with few anions or none in our tests, it missed measured formation enthalpies by 0.05 eV per atom and volumes by 1.5% on average. Its competing phases and elements may have used one too. Put on one zero, their energies agreed within 0.13 meV per atom in nine of ten, but about one magnetic run in fifty ended in another state."}, "notes": ["A learned potential took the relaxation's first steps, and DFT finished it. No distortion of lower symmetry was looked for, except any that an order of spins or orbitals brings, so the crystal may be unstable against one.", "The hull is built from a list of measured and predicted phases of these elements, in the same method. Most of those were relaxed by a learned potential and then loosely by DFT, which in a few left the potential's cell as it was.", "In our tests the cohesive energies of 22 transition metals missed by 0.4 eV per atom on average, and a compound carries its elements' errors in proportion.", "The states at the Fermi level are averaged over about 0.1 eV.", "A label such as Ni1 counts that element's sites, in the structure's order.", "The formation energy is relative to bcc Nb, ferromagnetic fcc Ni and diamond Si.", "Our list of phases has no other structure of this formula, so none was compared."], "values": {"formation_energy_eV_per_atom": -0.619, "energy_above_hull_meV_per_atom": 0, "cohesive_energy_eV_per_atom": 5.64, "band_gap_eV": 0.0, "states_at_fermi_level_per_eV_per_atom": 0.63, "unenhanced_sommerfeld_coefficient_mJ_per_K2_per_mol_of_atoms": 1.49, "density_g_per_cm3": 8.07, "volume_Å3_per_atom": 12.02, "magnetic_order": "none", "dimensions_of_bonding": 3, "is_polar": false, "nearest_neighbours_Å": {"Ni–Si": 2.26, "Nb–Ni": 2.69}, "neighbours": {"Nb": "8 Ni (4 at 2.69 and 4 at 2.72 Å), 4 Si at 2.84 Å and 4 Nb at 3.23 Å", "Ni1": "4 Si (1 at 2.26 and 3 at 2.48 Å), 6 Ni (3 at 2.54 and 3 at 2.61 Å) and 3 Nb at 2.72 Å", "Ni2": "3 Si at 2.28 Å, 6 Ni (3 at 2.54 and 3 at 2.58 Å) and 3 Nb at 2.69 Å [icosahedron]", "Si1": "8 Ni at 2.26 Å [cube]", "Si2": "8 Ni (4 at 2.28 and 4 at 2.48 Å) and 4 Nb at 2.84 Å [icosahedron]"}, "shortest_distances_of_other_pairs_Å": {"Si–Si": 3.95}, "lowest_mixture_of_other_formulas": [{"formula": "NbNiSi", "space_group": "Pnma", "share_of_atoms": 0.476, "formation_energy_eV_per_atom": -0.756, "structure_is_from": "the Materials Project"}, {"formula": "Ni3Si", "space_group": "Pm-3m", "share_of_atoms": 0.331, "formation_energy_eV_per_atom": -0.437, "structure_is_from": "the Materials Project"}, {"formula": "NbNi3", "space_group": "Pmmn", "share_of_atoms": 0.193, "formation_energy_eV_per_atom": -0.281, "structure_is_from": "the Materials Project"}], "energy_above_that_mixture_meV_per_atom": -61}, "structure": {"cell": {"a": 11.171}, "sites": [["Nb", "24e", 0.2953, 0, 0], ["Ni", "32f", 0.1167, 0.1167, 0.1167], ["Ni", "32f", 0.3317, 0.3317, 0.3317], ["Si", "4a", 0, 0, 0], ["Si", "24d", 0, 0.25, 0.25]], "relaxed_in": "r²SCAN", "before_relaxation": {"source": "a calculated one from the Materials Project", "space_group": "Fm-3m", "cell": {"a": 11.185}, "sites": [["Nb", "24e", 0.2958, 0, 0], ["Ni", "32f", 0.1168, 0.1168, 0.1168], ["Ni", "32f", 0.3314, 0.3314, 0.3314], ["Si", "4a", 0, 0, 0], ["Si", "24d", 0, 0.25, 0.25]]}}, "measured": ["Measurements find no magnetic order, down to 5 K, from the magnetic susceptibility, on a polycrystal (Holman et al., arXiv:0708.0179, 2007)."], "notes_on_the_results": {"notes": ["The relaxed crystal is itself among the listed phases, one from the Materials Project, and the Materials Project or the COD lists a sample in its space group.", "No lower state came from starting with parallel or opposed spins."]}, "run_times": {"relaxation_and_ground_state": ["r²SCAN single point, 3 runs (29 atoms): from 15 s (5×5×5 k-mesh, light settings) to 25 s (3×3×3 k-mesh, spin-polarised) on 4 vCPUs (AMD EPYC), summing to 56 s.", "r²SCAN single point, 9 runs: from 10 s (29 atoms, 5×5×5 k-mesh, spin-polarised, light settings) to 66 s (58 atoms, 64 k-points, spin-polarised, light settings) on 16 vCPUs (AMD EPYC), summing to 4.4 min.", "r²SCAN relaxation (29 atoms, 5×5×5 k-mesh, 7 steps): 17 s on 16 vCPUs (AMD EPYC).", "r²SCAN single point with band energies (29 atoms, 5×5×5 k-mesh, bands at 47 k-points): 19 s on 16 vCPUs (AMD EPYC).", "Together these used 84 vCPU-minutes."]}}